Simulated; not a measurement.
{"formula": "GeAs", "space_group": "C2/m", "property": "Seebeck coefficient against doping and temperature", "of": {"carriers": "holes"}, "method": {"name": "Boltzmann equation at a constant relaxation time, on HSE06's bands with spin–orbit coupling, as our own script fitted them to its levels and r²SCAN's", "program": "The DFT code and BoltzTraP2 26.3.1", "known_error": "In our tests on 16 doped crystals with gaps under 1 eV in r²SCAN, it missed 66 measured coefficients by 20 μV/K in the median, and nine in ten by under 70. Our checks add no k-points between the lines that a note describes, so a value can occasionally be off by several times what they show, above all where many bands cross near an edge, as in a supercell."}, "notes": ["Each mass is that of one parabolic band with as many holes and the same conductivity or Seebeck coefficient. Those are of the holes alone, and count the undoped crystal's own among them.", "While one sign of carrier conducts, the coefficient depends on how the relaxation time changes with energy, and not on its length. The second set of values has scattering in proportion to the density of states, which in doped crystals missed measurements by more, nearly always falling short, and sometimes had the wrong sign.", "The highest power factor is sought among the dopings of 10¹⁷ to 10²¹ per cm³ that give the coefficient the carriers' own sign, and leave the Fermi level within 0.5 eV of the gap.", "Doping only moves the Fermi level in the static crystal's bands, which is crude at 10²¹ per cm³. Phonon drag and polarons are left out, and whether the crystal can be so doped or so heated isn't calculated."], "caution": "Some of these results are doubtful; see the notes after them.", "values": {"net_doping_per_cm3": [1e+18, 1e+19, 1e+20, 1e+21], "seebeck_coefficient_microvolt_per_K": {"300 K": [472, 277, 107, 22], "600 K": [552, 354, 163, 40], "900 K": [512, 394, 200, 56]}, "seebeck_coefficient_with_scattering_by_density_of_states_microvolt_per_K": {"300 K": [428, 232, 78, -5], "600 K": [519, 323, 145, 5], "900 K": [450, 371, 184, 16]}, "seebeck_coefficient_by_axis_microvolt_per_K": {"best conducting": {"300 K": [458, 263, 97, 23], "600 K": [540, 343, 155, 40], "900 K": [549, 386, 193, 54]}, "second": {"300 K": [529, 331, 135, 20], "600 K": [584, 385, 183, 39], "900 K": [511, 414, 215, 57]}, "third": {"300 K": [462, 264, 81, 19], "600 K": [527, 329, 138, 43], "900 K": [42, 364, 180, 83]}}, "conductivity_over_relaxation_time_1e18_per_ohm_m_s": {"300 K": [0.081, 0.8, 7.2, 47], "600 K": [0.071, 0.7, 6.6, 47], "900 K": [0.071, 0.64, 6.1, 46]}, "conductivity_over_relaxation_time_by_axis_1e18_per_ohm_m_s": {"best conducting": {"300 K": [0.19, 1.8, 15, 82], "600 K": [0.15, 1.4, 13, 82], "900 K": [0.13, 1.3, 12, 82]}, "second": {"300 K": [0.047, 0.49, 6.4, 54], "600 K": [0.059, 0.59, 6.3, 54], "900 K": [0.067, 0.61, 6.1, 53]}, "third": {"300 K": [0.011, 0.1, 0.81, 3.8], "600 K": [0.0079, 0.078, 0.66, 3.7], "900 K": [0.01, 0.064, 0.56, 3.8]}}, "undoped_seebeck_coefficient_microvolt_per_K": {"600 K": -176, "900 K": -111}, "undoped_seebeck_coefficient_with_scattering_by_density_of_states_microvolt_per_K": {"600 K": -570, "900 K": -197}, "undoped_seebeck_coefficient_by_axis_microvolt_per_K": {"best conducting": {"600 K": 256, "900 K": 218}, "second": {"600 K": -340, "900 K": -199}, "third": {"600 K": -862, "900 K": -677}}, "undoped_conductivity_over_relaxation_time_1e18_per_ohm_m_s": {"600 K": 0.00072, "900 K": 0.031}, "undoped_conductivity_over_relaxation_time_by_axis_1e18_per_ohm_m_s": {"best conducting": {"600 K": 0.00097, "900 K": 0.041}, "second": {"600 K": 0.00075, "900 K": 0.034}, "third": {"600 K": 0.00043, "900 K": 0.019}}, "undoped_carriers_of_each_sign_per_cm3": {"600 K": 4300000000000000.0, "900 K": 2.2e+17}, "fermi_level_below_the_valence_band_top_eV": {"300 K": [-0.08, -0.02, 0.07, 0.47], "600 K": [-0.22, -0.1, 0.05, 0.46], "900 K": [-0.37, -0.19, 0.01, 0.44]}, "conductivity_mass_in_electron_masses": {"300 K": [0.35, 0.35, 0.39, 0.6], "600 K": [0.4, 0.4, 0.43, 0.6], "900 K": [0.44, 0.44, 0.46, 0.61]}, "seebeck_mass_in_electron_masses": {"300 K": [0.85, 0.85, 0.85, 0.72], "600 K": [0.79, 0.78, 0.75, 0.66], "900 K": [0.72, 0.72, 0.69, 0.64]}, "highest_power_factor_over_relaxation_time_1e10_W_per_m_K2_s": {"300 K": 9.0, "600 K": 18, "900 K": 25}, "doping_at_that_power_factor_per_cm3": {"300 K": 6e+19, "600 K": 9e+19, "900 K": 1e+20}, "seebeck_coefficient_at_that_power_factor_microvolt_per_K": {"300 K": 145, "600 K": 170, "900 K": 175}, "gap_of_these_bands_eV": 0.93}, "structure": {"cell": {"a": 15.964, "b": 3.783, "c": 9.617, "beta": 102.86}, "sites": [["Ge", "4i", 0.0678, 0, 0.0901], ["Ge", "4i", 0.2576, 0, 0.7117], ["Ge", "4i", 0.3713, 0, 0.578], ["As", "4i", 0.034, 0, 0.3301], ["As", "4i", 0.3426, 0, 0.3171], ["As", "4i", 0.3433, 0, 0.9561]], "relaxed_in": "r²SCAN+rVV10", "starting_structure": "a calculated one from the Materials Project"}, "ground_state": {"method": "r²SCAN+rVV10", "program": "dft", "energy_above_hull_meV_per_atom": 0, "magnetic_order": "none"}, "notes_on_the_results": {"notes": ["The bands are r²SCAN's, corrected by a fit to HSE06's own levels at 36 k-points. Near the edges the fit misses a point that is left out of it by about 5 meV, on average.", "The bands have a gap of 0.93 eV, against a gap of 0.67 eV in r²SCAN with spin–orbit coupling. HSE06 was made self-consistent on a thin k-mesh, which can widen a narrow gap by about 0.05 eV.", "Within 0.3 eV of their top, the valence bands have maxima at the zone-boundary point k = (1, 0, −0.5) (one valley). Here k is in the reciprocal axes of the conventional cell. Valleys with a barrier of under 15 meV between them count as one. Where two bands cross, the interpolation can make the crossing look like a valley.", "The sums count the calculated bands' states within 1.2 eV of the band edges, with BoltzTraP2's limit on the Fermi function's argument (fd._FD_XMAX) set to 60. For the second set, our script finds the mean squared velocity at each energy in bins of 0.005 meV, on up to eight randomly shifted k-meshes.", "BoltzTraP2 interpolated the bands from 1,438 k-points that symmetry leaves distinct, and misses further points near the edges by about 2 meV. The crystal's lattice planes lie up to 9.4 Å apart, so each k-point near a band edge was put on a line of 12 across the zone, at right angles to those planes. As a check, the sums were repeated with lines of half as many, and with a Fourier series that is smoother from one line to the next, each time with other random shifts. That changes the given tables of Seebeck coefficients and conductivities by 3% or less, with a coefficient's size taken as at least 86 μV/K and at most 500.", "The undoped crystal's own electrons and holes change the coefficient by 10 μV/K or more up to 10¹⁸ per cm³ at 900 K, and the second set's often at heavier doping and lower temperature too. Those values hang on the gap, and on giving electrons and holes the same relaxation time.", "The undoped values hang on the gap, and the coefficient above all on the assumption that electrons and holes have the same relaxation time. At 600 K they hold only for a perfect crystal, since a real one's defects can outnumber so few carriers. At 300 K so few carriers cross the gap that they aren't given.", "The values without an axis are for grains of all orientations side by side. In so low a symmetry the axes are the conductivity's principal ones, which are found anew at each doping and temperature. It can conduct under 5% as well along the third as it does at best, so the coefficient there is of little use, and a few carriers of the other sign can set it.", "The remaining notes are on the crystal's structure and ground state.", "At its size, the gap in r²SCAN+rVV10 is typically 20 to 40% too narrow, by our tests, and can be under half the real one."]}, "run_times": {"this_property": ["r²SCAN single point, 2 runs (12 atoms): 10 s (36 k-points) and 20 s (144 k-points) on 4 vCPUs (AMD EPYC).", "r²SCAN single point with band energies (12 atoms, 96 k-points, bands at 158 k-points): 15 s on 16 vCPUs (AMD EPYC).", "r²SCAN single point with band energies, 2 runs (12 atoms, 96 k-points): 21 s (bands at 26 k-points) and 22 s (bands at 17 k-points) on 4 vCPUs (AMD EPYC).", "r²SCAN+SOC single point with band energies, 22 runs (12 atoms, 81 k-points): from 16 s (bands at 6 k-points) to 3.3 min (bands at 68 k-points) on 16 vCPUs, summing to 28 min.", "Gaussian-process model of a hybrid's correction to the bands, 3 runs: 1 to 2 s each on 4 vCPUs (AMD EPYC), summing to 5 s.", "HSE06+SOC single point with band energies, 3 runs (12 atoms, 15 k-points, light settings): from 92 s (bands at 9 k-points) to 2.0 min (bands at 12 k-points) on 32 vCPUs (AMD EPYC), summing to 5.1 min.", "BoltzTraP2, band interpolation and Boltzmann transport, 3 runs (12 atoms, 8 bands): from 37 s to 91 s (both of those: 1,438 irreducible k-points) on 4 vCPUs (AMD EPYC), summing to 3.4 min.", "BoltzTraP2, band interpolation and search for valleys (12 atoms, 8 bands, 584 irreducible k-points): 31 s on 4 vCPUs (AMD EPYC).", "Together these used 11 vCPU-hours."]}}